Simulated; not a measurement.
{"formula": "Cd2As2O7", "space_group": "C2/m", "property": "infrared spectrum", "method": {"name": "r²SCAN, from the harmonic vibrations at Γ and the Born charges", "program": "dft", "known_error": "In our tests of r²SCAN on 200 measured infrared and Raman lines of 41 crystals, half of the frequencies were within 1.6% and nine in ten within 7%, soft ones worst, but no intensity was compared with a measurement."}, "notes": ["By symmetry, the optical modes are 8Ag + 7Bg, seen in Raman spectra alone; and 6Au + 9Bu, seen in infrared spectra alone.", "Only a few kinds of bond are examined in naming a mode's motion, so it may also stretch others.", "The lines are at their harmonic, transverse frequencies, and a negative one is imaginary. Stability away from Γ wasn't calculated. Intensities are areas, averaged over directions and for a mole of the formula as it's written. A relative one has the largest as 100, and is null where symmetry forbids the line. Brackets give the direction of the field that is absorbed. Only the main shares of the kinetic energy are given.", "The remaining notes are on the crystal's structure and ground state.", "A real form can lie above another if it is made at high pressure or temperature. DFT can also misrank two forms, as r²SCAN puts rutile above anatase, and hcp Co above bcc.", "The gap in r²SCAN is typically 20 to 30% too narrow, by our tests."], "caution": "Some of these results are doubtful; see the notes after them.", "values": {"infrared_active_lines": 15, "strongest_line_cm-1": null, "as_calculated_for_the_unstable_structure": {"strongest_line_cm-1": 836, "its_intensity_km_per_mol": 1517, "total_intensity_km_per_mol": 6869, "highest_polar_longitudinal_frequency_cm-1": 990, "lines": [{"frequency_cm-1": -56, "symmetry": "Bu (⊥ b)", "relative_intensity": 4, "raman_active": false, "kinetic_energy": "O 95%", "motion": "bends As₂O₇ groups"}, {"frequency_cm-1": -44, "symmetry": "Au (∥ b)", "relative_intensity": 3, "raman_active": false, "kinetic_energy": "O 87%", "motion": "bends As₂O₇ groups"}, {"frequency_cm-1": 79, "symmetry": "Bg", "relative_intensity": null, "raman_active": true, "kinetic_energy": "Cd 93%"}, {"frequency_cm-1": 114, "symmetry": "Ag", "relative_intensity": null, "raman_active": true, "kinetic_energy": "Cd 74%, As 15%"}, {"frequency_cm-1": 118, "symmetry": "Bg", "relative_intensity": null, "raman_active": true, "kinetic_energy": "Cd 56%, As 28%, O 16%"}, {"frequency_cm-1": 136, "symmetry": "Bu (⊥ b)", "relative_intensity": 13, "raman_active": false, "kinetic_energy": "Cd 52%, As 25%, O 23%"}, {"frequency_cm-1": 138, "symmetry": "Au (∥ b)", "relative_intensity": 5, "raman_active": false, "kinetic_energy": "O 81%", "motion": "bends As₂O₇ groups"}, {"frequency_cm-1": 144, "symmetry": "Bg", "relative_intensity": null, "raman_active": true, "kinetic_energy": "O 63%, Cd 30%", "motion": "turns As₂O₇ groups"}, {"frequency_cm-1": 177, "symmetry": "Bu (⊥ b)", "relative_intensity": 15, "raman_active": false, "kinetic_energy": "Cd 42%, As 30%, O 28%"}, {"frequency_cm-1": 215, "symmetry": "Ag", "relative_intensity": null, "raman_active": true, "kinetic_energy": "O 44%, As 34%, Cd 22%", "motion": "turns As₂O₇ groups"}, {"frequency_cm-1": 241, "symmetry": "Au (∥ b)", "relative_intensity": 3, "raman_active": false, "kinetic_energy": "O 44%, As 29%, Cd 27%", "motion": "stretches Cd–O"}, {"frequency_cm-1": 276, "symmetry": "Bu (⊥ b)", "relative_intensity": 26, "raman_active": false, "kinetic_energy": "O 88%", "motion": "bends As₂O₇ groups"}, {"frequency_cm-1": 278, "symmetry": "Bg", "relative_intensity": null, "raman_active": true, "kinetic_energy": "O 52%, As 31%, Cd 17%", "motion": "turns As₂O₇ groups"}, {"frequency_cm-1": 287, "symmetry": "Ag", "relative_intensity": null, "raman_active": true, "kinetic_energy": "O 61%, As 36%", "motion": "bends As₂O₇ groups"}, {"frequency_cm-1": 311, "symmetry": "Bu (⊥ b)", "relative_intensity": 11, "raman_active": false, "kinetic_energy": "O 62%, As 34%", "motion": "bends As₂O₇ groups"}, {"frequency_cm-1": 316, "symmetry": "Ag", "relative_intensity": null, "raman_active": true, "kinetic_energy": "O 66%, As 33%", "motion": "bends As₂O₇ groups"}, {"frequency_cm-1": 347, "symmetry": "Ag", "relative_intensity": null, "raman_active": true, "kinetic_energy": "O 76%, As 22%", "motion": "bends As₂O₇ groups"}, {"frequency_cm-1": 354, "symmetry": "Bg", "relative_intensity": null, "raman_active": true, "kinetic_energy": "O 97%", "motion": "bends As₂O₇ groups"}, {"frequency_cm-1": 372, "symmetry": "Au (∥ b)", "relative_intensity": 20, "raman_active": false, "kinetic_energy": "O 91%", "motion": "bends As₂O₇ groups"}, {"frequency_cm-1": 401, "symmetry": "Bu (⊥ b)", "relative_intensity": 57, "raman_active": false, "kinetic_energy": "O 87%", "motion": "bends As₂O₇ groups"}, {"frequency_cm-1": 414, "symmetry": "Bg", "relative_intensity": null, "raman_active": true, "kinetic_energy": "O 87%", "motion": "bends As₂O₇ groups"}, {"frequency_cm-1": 454, "symmetry": "Au (∥ b)", "relative_intensity": 8, "raman_active": false, "kinetic_energy": "O 95%", "motion": "bends As₂O₇ groups"}, {"frequency_cm-1": 470, "symmetry": "Ag", "relative_intensity": null, "raman_active": true, "kinetic_energy": "O 64%, As 36%", "motion": "bends As₂O₇ groups"}, {"frequency_cm-1": 784, "symmetry": "Bu (⊥ b)", "relative_intensity": 53, "raman_active": false, "kinetic_energy": "O 94%", "motion": "stretches As–O"}, {"frequency_cm-1": 817, "symmetry": "Au (∥ b)", "relative_intensity": 89, "raman_active": false, "kinetic_energy": "O 80%, As 20%", "motion": "stretches As–O antisymmetrically"}, {"frequency_cm-1": 836, "symmetry": "Bu (⊥ b)", "relative_intensity": 100, "raman_active": false, "kinetic_energy": "O 79%, As 21%", "motion": "stretches As–O antisymmetrically"}, {"frequency_cm-1": 852, "symmetry": "Ag", "relative_intensity": null, "raman_active": true, "kinetic_energy": "O 85%, As 15%", "motion": "stretches As–O antisymmetrically"}, {"frequency_cm-1": 854, "symmetry": "Bg", "relative_intensity": null, "raman_active": true, "kinetic_energy": "O 80%, As 20%", "motion": "stretches As–O antisymmetrically"}, {"frequency_cm-1": 866, "symmetry": "Ag", "relative_intensity": null, "raman_active": true, "kinetic_energy": "O 92%", "motion": "stretches As–O"}, {"frequency_cm-1": 937, "symmetry": "Bu (⊥ b)", "relative_intensity": 45, "raman_active": false, "kinetic_energy": "O 98%", "motion": "stretches As–O antisymmetrically"}]}}, "structure": {"cell": {"a": 7, "b": 9.067, "c": 4.871, "beta": 101.73}, "sites": [["Cd", "4g", 0, 0.3039, 0], ["As", "4i", 0.227, 0, 0.41], ["O", "2c", 0, 0, 0.5], ["O", "4i", 0.3853, 0, 0.7168], ["O", "8j", 0.2355, 0.1544, 0.2236]], "relaxed_in": "r²SCAN", "starting_structure": "a measured one from the Crystallography Open Database"}, "ground_state": {"method": "r²SCAN", "program": "dft", "energy_above_hull_meV_per_atom": 7, "magnetic_order": "none"}, "notes_on_the_results": {"notes": ["The second strongest line, at 817 cm⁻¹, is 89% as strong as the strongest, so a small error could make them change places. No line or strength counts as a value, since the structure is unstable.", "The Born charges, as means over directions and each element's atoms, are 2.56 for Cd, 3.90 for As and −1.84 for O. A line's dipole needn't follow from the mean Born charges, since their principal values run from −4.60 to −0.98 for O.", "An imaginary frequency means that in r²SCAN the crystal would distort along that vibration. Moving the atoms along the vibration at 56i cm⁻¹ would lower the space group to Cm.", "The remaining notes are on the crystal's structure and ground state.", "The crystal lies 7 meV per atom above another structure of this formula, one built by analogy with a form of Cd₂V₂O₇, in space group P-1."]}, "run_times": {"this_property": ["r²SCAN DFPT Γ-point phonons, permittivity and Born charges with their ground state (11 atoms, 96 k-points, further k-points of its own for the field's response): 27 s on 16 vCPUs (AMD EPYC)."]}}